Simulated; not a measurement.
{"formula": "Fe3Si2O8", "space_group": "P2_1/c", "property": "effective masses", "method": {"name": "r²SCAN+U without spin–orbit coupling or phonons, as the bare bands' conductivity masses, averaged over each edge's carriers at 300 K", "program": "The DFT code and BoltzTraP2 26.3.1"}, "notes": ["A carrier's mass is the harmonic mean over directions.", "The distance to the next band is the least at one k-point, among the states within 0.1 eV of the edge.", "The moments are held in their order, which a real crystal may have lost at 300 K. Another order, even of nearly the same energy, can halve or double a heavy mass.", "Values are capped at 50 mₑ. A heavier mass is only rough, and the interpolation's noise can make it far too light.", "These masses can depend strongly on the U, and with the same U two codes differed by a quarter in one of our tests. Real carriers in such a crystal may hop as small polarons, which are left out.", "Coordinates of k are in the reciprocal axes of the conventional cell.", "The remaining notes are on the crystal's structure and ground state.", "In our tests on oxides, the gap in r²SCAN with a U missed measured ones by 0.5 eV on average, and was about as often too wide as too narrow.", "r²SCAN+U can choose the wrong magnetic order, or give one to a crystal that really has none."], "caution": "Some of these results are doubtful; see the notes after them.", "structure": {"cell": {"a": 5.808, "b": 4.834, "c": 10.199, "beta": 91.19}, "sites": [["Fe", "2a", 0, 0, 0], ["Fe", "4e", 0.2599, 0.0015, 0.7267], ["Si", "4e", 0.249, 0.5561, 0.9035], ["O", "4e", 0.0296, 0.7216, 0.8296], ["O", "4e", 0.2357, 0.2241, 0.8938], ["O", "4e", 0.2408, 0.6695, 0.0531], ["O", "4e", 0.4556, 0.695, 0.8183]], "relaxed_in": "r²SCAN+U (U = 2.5 eV on Fe)", "starting_structure": "a calculated one from the Materials Project"}, "values": {"electron_mass_mₑ": 21, "electron_masses_by_direction_mₑ": {"at 13° from a": 10, "at 13° from the normal to the ab plane": 32, "along b": "over 50"}, "electron_density_of_states_mass_mₑ": 17, "effective_density_of_conduction_states_at_300_K_per_cm3": 1.7e+21, "conduction_bottom_at": "zone-boundary point k = (0, 0.5, 0)", "distance_to_the_next_conduction_band_of_its_spin_eV": 0.0, "hole_mass_mₑ": "over 50", "hole_masses_by_direction_mₑ": {"along a": "over 50", "along b": "over 50", "along c": "over 50"}, "hole_density_of_states_mass_mₑ": 25, "effective_density_of_valence_states_at_300_K_per_cm3": 3e+21, "valence_top_at": "zone-boundary point k = (0.5, 0.5, −0.5)", "distance_to_the_next_valence_band_of_its_spin_eV": 0.93}, "ground_state": {"method": "r²SCAN+U", "program": "dft", "energy_above_hull_meV_per_atom": 44, "magnetic_order": "antiferromagnetic"}, "notes_on_the_results": {"notes": ["Electrons, whose edge lies at the zone-boundary point k = (0, 0.5, 0): 10.1 mₑ at 13° from a, 31.6 at 13° from the normal to the ab plane and 69 along b, with a harmonic mean of 20.6. Their density-of-states mass, with all bands and valleys, is 16.5 mₑ. At the edge's own wavevector, the next band of its spin lies 0.04 eV higher. Among the states within 0.1 eV of the edge, that vertical distance falls to zero.", "Holes, whose edge lies at the zone-boundary point k = (0.5, 0.5, −0.5): 95 mₑ along a, 210 along b and 690 along c, with a harmonic mean of 180. Their density-of-states mass, with all bands and valleys, is 24.5 mₑ. At the edge's own wavevector, the next band of its spin lies 1.02 eV lower. Among the states within 0.1 eV of the edge, that vertical distance falls to about 0.93 eV."], "on_the_method": {"known_error": "We have no test on magnets or on bands as narrow as its electrons' and holes', whose masses depend strongly on the functional and the U, and whose real carriers often hop as small polarons."}}, "run_times": {"this_property": ["r²SCAN+U single point with band energies, 5 runs (26 atoms, 128 k-points, spin-polarised): from 29 s (bands at 1 k-point) to 97 s (bands at 320 k-points) on 16 vCPUs, summing to 5.0 min.", "BoltzTraP2, band interpolation and Boltzmann transport (26 atoms, 14 bands, 354 irreducible k-points): 6 s on 4 vCPUs (AMD EPYC).", "Together these used 80 vCPU-minutes."]}}